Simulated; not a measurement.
{"formula": "CsNdCdTe3", "space_group": "Cmcm", "property": "dielectric response", "method": {"name": "r²SCAN perturbation theory for the field, and r²SCAN+rVV10 finite displacements for the vibrations, at 0 K", "program": "our DFT code", "known_error": "In our tests against measurements, in r²SCAN, electronic permittivities of main-group and closed-shell compounds were typically 4% too high (65 crystals), and static ones under 20 were 4% off (85, mostly measured at room temperature), but no tested crystal had 4f in the core without being an oxide."}, "notes": ["The indices and the reflectance, at normal incidence, hold well below the gap and above the vibrations, and the polarisability is by Clausius and Mossotti's relation. A single permittivity is a mean over directions, and the single index and the reflectance follow from the mean electronic permittivity. The principal indices are listed lowest first, and the birefringence is their spread.", "Tensors have x along a and y in the plane of a and b, and a Born tensor is that of the atom at its site's listed position, with a row for each direction of the field. An element's sites are numbered in the structure's order.", "The listed frequencies are harmonic, at Γ and transverse, with each degenerate set given once. Stability away from Γ wasn't calculated.", "The values leave out spin–orbit coupling.", "The remaining notes are on the crystal's structure and ground state.", "Nd is calculated as trivalent, with its 4f electrons held in the core, so their moment and levels are left out. Its PAW file is pslibrary's, regenerated with an added f projector that was set by agreement with VASP.", "The gap in r²SCAN+rVV10 is typically 20 to 30% too narrow, by our tests.", "With spin–orbit coupling a gap in r²SCAN+rVV10 is usually too narrow, so it needn't be nearer the real one than the gap without.", "The ground state's values with spin–orbit coupling are our DFT code's without it, plus the changes that VASP finds in r²SCAN, since our DFT code can't add it with our PAW files that hold 4f electrons in the core."], "caution": "The crystal's structure or ground state is in some doubt; see the notes after the results.", "values": {"static_permittivity": 12.0, "electronic_permittivity": 6.15, "ionic_permittivity": 5.9, "refractive_index": 2.48, "principal_refractive_indices": [2.205, 2.599, 2.612], "birefringence": 0.408, "reflectance_below_the_gap": 0.181, "electronic_polarisability_Å3_per_formula_unit": 34.7, "static_permittivity_tensor": [[14.6, 0, 0], [0, 7.26, 0], [0, 0, 14.3]], "electronic_permittivity_tensor": [[6.75, 0, 0], [0, 4.86, 0], [0, 0, 6.82]], "born_charges_e": [{"site": "Cs", "mean": 1.42, "tensor": [[1.1, 0, 0], [0, 1.85, 0], [0, 0, 1.3]]}, {"site": "Nd", "mean": 3.76, "tensor": [[4.83, 0, 0], [0, 1.78, 0.38], [0, 0.34, 4.66]]}, {"site": "Cd", "mean": 1.57, "tensor": [[1.92, 0, 0], [0, 0.82, 0], [0, 0, 1.97]]}, {"site": "Te1", "mean": -2.29, "tensor": [[-2.26, 0, 0], [0, -1.19, 0], [0, 0, -3.42]]}, {"site": "Te2", "mean": -2.23, "tensor": [[-2.8, 0, 0], [0, -1.63, 0.09], [0, 0.16, -2.25]]}], "infrared_active_frequencies_cm-1": [25, 52, 54, 55, 57, 65, 67, 95, 98, 111, 118, 122, 126, 136, 161, 164], "permittivity_that_each_adds": [0.02, 0.01, 0.02, 0.22, 0.01, 0.4, 0.55, 0.0, 2.31, 1.69, 0.02, 0.26, 0.12, 0.09, 0.13, 0.04], "other_optical_frequencies_cm-1": [38, 39, 39, 45, 55, 57, 64, 87, 89, 98, 100, 106, 121, 121, 125, 139, 160], "highest_polar_longitudinal_frequency_cm-1": 168}, "structure": {"cell": {"a": 4.584, "b": 16.707, "c": 12.011}, "sites": [["Cs", "4c", 0, 0.2526, 0.25], ["Nd", "4a", 0, 0, 0], ["Cd", "4c", 0, 0.5399, 0.25], ["Te", "4c", 0, 0.9349, 0.25], ["Te", "8f", 0, 0.372, 0.5514]], "relaxed_in": "r²SCAN+rVV10", "starting_structure": "a measured one from the Crystallography Open Database"}, "ground_state": {"method": "r²SCAN+rVV10", "program": "our DFT code", "energy_above_hull_meV_per_atom": 0, "magnetic_order_without_4f_moments": "none"}, "notes_on_the_results": {"notes": ["Of the 5.90 that the ions add to the mean permittivity, 2.31 comes from the vibration at 98 cm⁻¹ (kinetic energy 57% Nd and 42% Te), 1.69 from that at 111 cm⁻¹ (43% Nd, 42% Te and 15% Cd) and 0.55 from that at 67 cm⁻¹ (81% Cs and 13% Te). The lowest vibration that adds 0.1 or more is at 55 cm⁻¹ (54% Cs, 28% Te and 16% Nd), and adds 0.22. The polar vibrations' mean frequency, weighted by what each adds and taken over inverse squares, is 91 cm⁻¹. That leaves out those under 55 cm⁻¹, which together add only 0.05.", "The lowest optical vibration's kinetic energy is 43% Te, 28% Nd and 27% Cs, and the highest one's 45% Cd, 40% Te and 15% Nd.", "The structure's symmetry forbids piezoelectricity.", "The remaining notes are on the crystal's structure and ground state.", "The ground state's band edges weren't searched for again with spin–orbit coupling, so its gap with that may be too wide."]}, "run_times": {"this_property": ["Our DFT code, r²SCAN+rVV10 finite-difference Γ-point phonons with their ground state (12 atoms, 48 k-points): 6.3 min on 16 vCPUs (Intel Xeon).", "Our DFT code, r²SCAN DFPT permittivity and Born charges with their ground state (12 atoms, 48 k-points, 256-point k-mesh for the field's response in a reduced basis): 8.8 min on 16 vCPUs (Intel Xeon).", "Together these used 4.0 vCPU-hours."]}}